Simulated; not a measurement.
{"formula": "LaY3(BO3)4", "space_group": "R32", "property": "second-order optical susceptibility", "method": {"name": "r²SCAN perturbation theory to third order, for the electrons at low frequency with the ions held", "program": "The DFT code, with our own scripts for the figures over directions", "known_error": "In our tests on 17 crystals with gaps over 1.5 eV in r²SCAN, a main entry was typically 15% from the one measured with infrared light and at worst 3 times it, in NaNO₂, and small entries were far rougher."}, "notes": ["The response has local fields but no excitons, and keeps r²SCAN's own gap, which is about 4.8 eV on its k-mesh, though a mesh can miss the band edges.", "d is half of χ⁽²⁾, in Voigt's notation with x along a and z along c. Symmetry, and Kleinman's at low frequency, gives the entries that aren't listed, and all change sign in the inverted crystal.", "A powder's d is Kurtz and Perry's root mean square over orientations, which ignores phase matching. The largest d is a size, without its sign.", "Miller's ratio is the powder's d over the cube of the mean linear susceptibility.", "The remaining notes are on the crystal's structure and ground state.", "The gap in r²SCAN is typically 20 to 30% too narrow, by our tests."], "caution": "Some of these results are doubtful; see the notes after them.", "values": {"powder_d_pm_per_V": 1.67, "largest_d_with_pump_and_harmonic_polarised_alike_pm_per_V": 2.42, "light_polarised_for_that_d": "along a", "d_pm_per_V": {"d11": 2.42}, "refractive_indices_for_light_polarised": {"across c": 1.81, "along c": 1.73}, "miller_ratio_pm_per_V": 0.161}, "structure": {"cell": {"a": 10.147, "c": 8.536}, "sites": [["La", "3a", 0, 0, 0], ["Y", "9d", 0.5375, 0, 0], ["B", "3b", 0, 0, 0.5], ["B", "9e", 0.4609, 0, 0.5], ["O", "9e", 0.5962, 0, 0.5], ["O", "9e", 0.8646, 0, 0.5], ["O", "18f", 0.0061, 0.2018, 0.1731]], "relaxed_in": "r²SCAN", "starting_structure": "a calculated one from the Alexandria database"}, "ground_state": {"method": "r²SCAN", "program": "dft", "energy_above_hull_meV_per_atom": 45, "magnetic_order": "none"}, "notes_on_the_results": {"notes": ["A vibration at Γ is imaginary, at 41i cm⁻¹, so in r²SCAN the crystal would distort, unless zero-point motion or heat holds it. The values are for the structure as it stands."]}, "run_times": {"this_property": ["r²SCAN DFPT Raman tensors and χ⁽²⁾ with their ground state (20 atoms, 3×3×3 k-mesh, further k-points of its own for the field's response): 48 s on 16 vCPUs (Intel Xeon)."]}}